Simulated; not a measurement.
{"formula": "Ni2Rh9Cu", "space_group": "P4/mmm", "property": "plasma frequency and Fermi velocity", "method": {"name": "r²SCAN", "program": "The DFT code and BoltzTraP2 26.3.1", "known_error": "In our tests on 28 metals, its plasma frequencies missed the measured ones by 13% in the median and were mostly too high, most of all in the magnets Fe and FeSn, at 1.7 and 2.6 times the measured."}, "notes": ["BoltzTraP2 interpolated the bands from 2052 irreducible k-points. The sums over the Fermi surface are at 300 K, without spin–orbit coupling. The plasma frequency is Drude's, unscreened. All electrons are taken to have one mean free path λ, which isn't calculated. Correlations that make electrons heavier are left out.", "These are the figures of the magnetic order that is given, and can change much with that order.", "The remaining notes are on the crystal's structure and ground state.", "r²SCAN can give a metal moments that are too large, or that the real one lacks, and can choose the wrong order."], "values": {"plasma_frequency_eV": 6.1, "rms_fermi_velocity_1e5_m_per_s": 4.52, "resistivity_times_mean_free_path_1e-16_ohm_m2": 6.77, "lowest_plasma_frequency_eV": 5.68, "highest_plasma_frequency_eV": 6.3, "resistivity_times_mean_free_path_along_best_axis_1e-16_ohm_m2": 6.18, "resistivity_times_mean_free_path_along_worst_axis_1e-16_ohm_m2": 8.35, "spin_polarisation_of_current_percent": 20}, "structure": {"cell": {"a": 3.752, "c": 11.267}, "sites": [["Ni", "2g", 0, 0, 0.3321], ["Rh", "1c", 0.5, 0.5, 0], ["Rh", "2e", 0, 0.5, 0.5], ["Rh", "2h", 0.5, 0.5, 0.3346], ["Rh", "4i", 0, 0.5, 0.1692], ["Cu", "1a", 0, 0, 0]], "relaxed_in": "r²SCAN", "starting_structure": "a calculated one from the Alexandria database"}, "ground_state": {"method": "r²SCAN", "program": "dft", "energy_above_hull_meV_per_atom": 43, "magnetic_order": "ferromagnetic"}, "notes_on_the_results": {"notes": ["The plasma frequency is 6.30 eV in the ab plane and 5.68 along c, with a root mean square of 6.10.", "The resistivity times λ is 6.18 × 10⁻¹⁶ Ω m² in the ab plane and 8.35 along c, with a harmonic mean of 6.77.", "The mean plasma frequency is 4.72 eV for the majority spin and 3.86 eV for the minority spin, which add in squares. In these sums the two spins have 0.30 and 0.62 states per eV and atom, with root-mean-square velocities of 6.13 and 3.49 × 10⁵ m/s. With one relaxation time, the current's spin polarisation is 20%, in favour of the majority spin."]}, "run_times": {"this_property": ["r²SCAN single point with band energies, 17 runs (12 atoms, 784 k-points, spin-polarised): from 20 s (bands at 56 k-points) to 1.9 min (bands at 320 k-points) on 16 vCPUs, summing to 15 min.", "BoltzTraP2, band interpolation and Boltzmann transport, 5 runs (12 atoms): from 15 s (32 bands, 56 irreducible k-points) to 53 s (33 bands, 2,052 irreducible k-points) on 4 vCPUs (AMD EPYC), summing to 2.1 min.", "Together these used 4.2 vCPU-hours."]}}